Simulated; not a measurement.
{"series": "Ag on Hf's site in different crystals", "what_changes": "the host, in order of its band gap", "about": "These values are gathered from the members' own records, and the series may have further members that aren't given here. A pair of members is compared in the methods that have both. The methods disagree on it if two put it in opposite orders, each by more than any stated margin, and it's otherwise too close to tell if one is within that margin. Signs are counted likewise. A percentage is null where the mean size is within the margin. Agreement between methods doesn't show that they're right.", "quantities": [{"quantity": "the donor level, at which it stops being positive, in eV below the conduction-band bottom", "methods_and_checks": ["Each member is one guest atom in a supercell at one k-point, corrected for the cell's size, and usually by a larger cell in r²SCAN, which in narrow gaps has four. With VASP its structures were searched for in PBEsol and relaxed in r²SCAN, with rVV10 where that is named. The hybrids HSE06 and DD-RSH-CAM, in our DFT code, start mainly from those and from each other's, and r²SCAN's levels are set against HSE06's band edges, so the three aren't independent. Spin–orbit coupling is left out. Where an element has several sites, members may be on different ones. A value that isn't settled is left out, and the members' own records have further doubts. On 104 measured levels r²SCAN was 14% of the gap off on average, which passed our mark. It missed on 3d metals on a site and in Ge. On 105 measured levels HSE06 was 13% of the gap off on average, which passed our mark. It missed on 3d metals on a site, on interstitials and in Ge. On 98 measured levels DD-RSH-CAM was 16% of the gap off on average, which passed our mark. It missed on 3d metals on a site, on interstitials, in Ge, on single acceptors, on interstitial hydrogen and on 3d metals. The tests of the method as it's run here weren't blind: the calculation, and our rules for which values count, were refined after results on those cases had been seen, though nothing was fitted to them. In earlier blind tests against measurement, all three passed our mark on hydrogen and missed it on single donors, and r²SCAN passed it on 3d metals and missed it on single acceptors. A level in the gap is never negative, so the tally of signs says nothing here."], "members": [{"member": "HfS2 (P-3m1)", "note": "None was found in HSE06.", "r²SCAN+rVV10": 1.72, "DD-RSH-CAM": 2.03}, {"member": "HfZrO4 (Cmmm)", "note": "It is (+1/−1) in DD-RSH-CAM.", "r²SCAN": 4.37, "HSE06": 4.61, "DD-RSH-CAM": 5.27}, {"member": "HfZrO4 (P-1)", "note": "It is (+1/−1) in each method.", "r²SCAN": 4.21, "HSE06": 4.12, "DD-RSH-CAM": 4.47}, {"member": "HfZrO4 (P2_1)", "r²SCAN": 4.96, "HSE06": 5.13, "DD-RSH-CAM": 5.37}, {"member": "HfO2 (P2_1/c)", "note": "It is (+1/−1) in HSE06 and DD-RSH-CAM.", "r²SCAN": 4.59, "HSE06": 4.43, "DD-RSH-CAM": 4.81}, {"member": "HfO2 (Pca2_1)", "r²SCAN": 5.37, "HSE06": 5.53, "DD-RSH-CAM": 5.79}, {"member": "HfO2 (P4_2/nmc)", "note": "It is (+1/−1) in r²SCAN. It is (+1/−2) in HSE06 and DD-RSH-CAM.", "r²SCAN": 4.78, "HSE06": 4.59, "DD-RSH-CAM": 5.06}, {"member": "HfSiO4 (I4_1/amd)", "note": "It is (+1/−1) in DD-RSH-CAM. It isn't settled in r²SCAN. It has no larger supercell.", "HSE06": 6.83, "DD-RSH-CAM": 7.19}], "agreement": {"margin": 0.05, "all methods": {"on_each_member's_sign": {"agree": 8, "disagree": 0}, "on_each_pair's_order": {"agree": 19, "disagree": 2}}, "HSE06 against DD-RSH-CAM": {"on_each_member's_sign": {"agree": 7, "disagree": 0}, "on_each_pair's_order": {"agree": 20, "disagree": 0, "too_close_to_tell": 1}, "mean_difference": -0.389, "mean_absolute_difference_as_percent_of_the_mean_size": 7.2, "mean_absolute_difference_in_changes_between_members_as_percent_of_their_mean_size": 16.4}, "r²SCAN against DD-RSH-CAM": {"on_each_member's_sign": {"agree": 6, "disagree": 0}, "on_each_pair's_order": {"agree": 13, "disagree": 2}, "mean_difference": -0.415, "mean_absolute_difference_as_percent_of_the_mean_size": 8.1, "mean_absolute_difference_in_changes_between_members_as_percent_of_their_mean_size": 47.2}}}, {"quantity": "the acceptor level, at which it turns negative, in eV above the valence-band top", "methods_and_checks": ["Each member is one guest atom in a supercell at one k-point, corrected for the cell's size, and usually by a larger cell in r²SCAN, which in narrow gaps has four. With VASP its structures were searched for in PBEsol and relaxed in r²SCAN, with rVV10 where that is named. The hybrids HSE06 and DD-RSH-CAM, in our DFT code, start mainly from those and from each other's, and r²SCAN's levels are set against HSE06's band edges, so the three aren't independent. Spin–orbit coupling is left out. Where an element has several sites, members may be on different ones. A value that isn't settled is left out, and the members' own records have further doubts. On 104 measured levels r²SCAN was 14% of the gap off on average, which passed our mark. It missed on 3d metals on a site and in Ge. On 105 measured levels HSE06 was 13% of the gap off on average, which passed our mark. It missed on 3d metals on a site, on interstitials and in Ge. On 98 measured levels DD-RSH-CAM was 16% of the gap off on average, which passed our mark. It missed on 3d metals on a site, on interstitials, in Ge, on single acceptors, on interstitial hydrogen and on 3d metals. The tests of the method as it's run here weren't blind: the calculation, and our rules for which values count, were refined after results on those cases had been seen, though nothing was fitted to them. In earlier blind tests against measurement, all three passed our mark on hydrogen and missed it on single donors, and r²SCAN passed it on 3d metals and missed it on single acceptors. A level in the gap is never negative, so the tally of signs says nothing here."], "members": [{"member": "HfS2 (P-3m1)", "r²SCAN+rVV10": 0.45, "HSE06": 0.34, "DD-RSH-CAM": 0.41}, {"member": "HfZrO4 (Cmmm)", "note": "It is (+1/−1) in DD-RSH-CAM.", "r²SCAN": 1.18, "HSE06": 0.95, "DD-RSH-CAM": 1.25}, {"member": "HfZrO4 (P-1)", "note": "It is (+1/−1) in each method.", "r²SCAN": 1.17, "HSE06": 1.33, "DD-RSH-CAM": 2.05}, {"member": "HfZrO4 (P2_1)", "r²SCAN": 1.32, "HSE06": 1.1, "DD-RSH-CAM": 1.82}, {"member": "HfO2 (P2_1/c)", "note": "It is (+1/−1) in HSE06 and DD-RSH-CAM.", "r²SCAN": 1.12, "HSE06": 1.29, "DD-RSH-CAM": 2.04}, {"member": "HfO2 (Pca2_1)", "r²SCAN": 1.34, "HSE06": 1.15, "DD-RSH-CAM": 1.86}, {"member": "HfO2 (P4_2/nmc)", "note": "It is (+1/−1) in r²SCAN. It is (+1/−2) in HSE06 and DD-RSH-CAM.", "r²SCAN": 1.58, "HSE06": 1.74, "DD-RSH-CAM": 2.29}, {"member": "HfSiO4 (I4_1/amd)", "note": "It is (+1/−1) in DD-RSH-CAM. It has no larger supercell.", "r²SCAN": 1.19, "HSE06": 0.86, "DD-RSH-CAM": 1.7}], "agreement": {"margin": 0.05, "all methods": {"on_each_member's_sign": {"agree": 8, "disagree": 0}, "on_each_pair's_order": {"agree": 17, "disagree": 7, "too_close_to_tell": 4}}, "DD-RSH-CAM against HSE06": {"on_each_member's_sign": {"agree": 8, "disagree": 0}, "on_each_pair's_order": {"agree": 25, "disagree": 1, "too_close_to_tell": 2}, "mean_difference": 0.583, "mean_absolute_difference_as_percent_of_the_mean_size": 53.2, "mean_absolute_difference_in_changes_between_members_as_percent_of_their_mean_size": 61.7}, "r²SCAN against HSE06": {"on_each_member's_sign": {"agree": 7, "disagree": 0}, "on_each_pair's_order": {"agree": 10, "disagree": 6, "too_close_to_tell": 5}, "mean_difference": 0.0686, "mean_absolute_difference_as_percent_of_the_mean_size": 17.3, "mean_absolute_difference_in_changes_between_members_as_percent_of_their_mean_size": 74.1}}}, {"quantity": "formation energy from the elements at 0 K, with the Fermi level in mid-gap, in eV", "methods_and_checks": ["The guest comes from its element at 0 K, and any atom that it replaces returns to its own, so no compound limits their chemical potentials. The Fermi level is in the middle of HSE06's gap, and each method has its own lowest charge there. The elements have r²SCAN's structures and magnetic orders in each method, but for weak moments and moves worth under 0.05 eV, and any change that r²SCAN found in a larger supercell is added in each. Unless it's noted otherwise, the r²SCAN and rev-vdW-DF2 values are VASP's, shifted by our DFT code's difference from it on single points in r²SCAN. The HSE06 value comes from the same code and supercells as its levels, with no dispersion forces. The rev-vdW-DF2 value comes from single points in VASP on r²SCAN's structures and spins, at each charge within 0.5 eV of the lowest in r²SCAN. HSE06's and rev-vdW-DF2's formation energies haven't been checked against measurements."], "members": [{"member": "HfS2 (P-3m1)", "note": "The charge in mid-gap is −1 in r²SCAN+rVV10, −2 in HSE06, −1 in rev-vdW-DF2. HSE06's value rests on elemental Hf, and a hybrid is poorly suited to a metal with partly filled d bands.", "r²SCAN+rVV10": 6.84, "HSE06": 7.1, "rev-vdW-DF2": 6.23}, {"member": "HfZrO4 (Cmmm)", "note": "HSE06's value rests on elemental Hf, and a hybrid is poorly suited to a metal with partly filled d bands.", "r²SCAN": 10.85, "HSE06": 10.86, "rev-vdW-DF2": 10.29}, {"member": "HfZrO4 (P-1)", "note": "HSE06's value rests on elemental Hf, and a hybrid is poorly suited to a metal with partly filled d bands.", "r²SCAN": 11.38, "HSE06": 11.56, "rev-vdW-DF2": 10.86}, {"member": "HfZrO4 (P2_1)", "note": "The charge in mid-gap is −2 in r²SCAN, −3 in HSE06, −2 in rev-vdW-DF2. HSE06's value rests on elemental Hf, and a hybrid is poorly suited to a metal with partly filled d bands.", "r²SCAN": 10.66, "HSE06": 10.86, "rev-vdW-DF2": 10.14}, {"member": "HfO2 (P2_1/c)", "note": "HSE06's value rests on elemental Hf, and a hybrid is poorly suited to a metal with partly filled d bands.", "r²SCAN": 11.13, "HSE06": 11.4, "rev-vdW-DF2": 10.72}, {"member": "HfO2 (Pca2_1)", "note": "HSE06's value rests on elemental Hf, and a hybrid is poorly suited to a metal with partly filled d bands.", "r²SCAN": 10.37, "HSE06": 10.59, "rev-vdW-DF2": 9.97}, {"member": "HfO2 (P4_2/nmc)", "note": "HSE06's value rests on elemental Hf, and a hybrid is poorly suited to a metal with partly filled d bands.", "r²SCAN": 9.58, "HSE06": 9.81, "rev-vdW-DF2": 9.34}, {"member": "HfSiO4 (I4_1/amd)", "note": "HSE06's value rests on elemental Hf, and a hybrid is poorly suited to a metal with partly filled d bands. It has no larger supercell.", "r²SCAN": 11.35, "HSE06": 11.53, "rev-vdW-DF2": 11.11}], "agreement": {"margin": 0.1, "all methods": {"on_each_member's_sign": {"agree": 8, "disagree": 0}, "on_each_pair's_order": {"agree": 26, "disagree": 0, "too_close_to_tell": 2}}, "rev-vdW-DF2 against HSE06": {"on_each_member's_sign": {"agree": 8, "disagree": 0}, "on_each_pair's_order": {"agree": 26, "disagree": 0, "too_close_to_tell": 2}, "mean_difference": -0.631, "mean_absolute_difference_as_percent_of_the_mean_size": 6.0, "mean_absolute_difference_in_changes_between_members_as_percent_of_their_mean_size": 11.5}, "r²SCAN against HSE06": {"on_each_member's_sign": {"agree": 7, "disagree": 0}, "on_each_pair's_order": {"agree": 19, "disagree": 0, "too_close_to_tell": 2}, "mean_difference": -0.184, "mean_absolute_difference_as_percent_of_the_mean_size": 1.7, "mean_absolute_difference_in_changes_between_members_as_percent_of_their_mean_size": 12.0}}}]}